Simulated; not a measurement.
{"formula": "RhSb2", "space_group": "P2_1/c", "property": "point defect", "of": {"defect": "O on Sb's site", "site": ["Sb", "4e", 0.1552, 0.1378, 0.8252]}, "method": {"name": "HSE06 supercell at one k-point, with the atoms held where r²SCAN left them after a search in PBEsol, and corrected for its size", "program": "VASP 6.6.1, with our DFT code for the band gap and the permittivities, and pydefect 0.10.1 for the correction", "known_error": "Twenty donors' levels were 0.13 eV from measured ones on average, but the eight deeper than 0.1 eV were 0.3 off and the worst 1.2; those tests had no host whose gap r²SCAN closes."}, "notes": ["This method can miss carriers that trap themselves on low-spin Co in its oxides, so it may miss one on Rh here, and a shallow level may in truth be deep.", "A shallow level's depth isn't the hybrid's own, since the model takes its mass and permittivity from the study in r²SCAN."], "caution": "Some of these results are doubtful; see the notes after them.", "structure": {"cell": {"a": 6.661, "b": 6.606, "c": 6.738, "beta": 116.21}, "sites": [["Rh", "4e", 0.2288, -0.0001, 0.2133], ["Sb", "4e", 0.1552, 0.1378, 0.8252], ["Sb", "4e", 0.349, 0.6357, 0.1274]], "relaxed_in": "r²SCAN", "starting_structure": "a measured one from the Crystallography Open Database"}, "values": {"host_band_gap_eV": 0.12, "stable_charges": [0, -1], "transition_levels": [{"charges": "0/-1", "above_valence_band_eV": 0.0, "below_conduction_band_eV": 0.12, "kind": "shallow acceptor"}]}, "ground_state": {"method": "r²SCAN", "program": "our DFT code", "energy_above_hull_meV_per_atom": 0, "magnetic_order": "none"}, "notes_on_the_results": {"notes": ["Charges from +1 to −1 were calculated, in a supercell of 48 atoms whose images lie 9.7 Å apart. There, at one mean-value k-point, away from Γ, VASP relaxed twelve defect structures with PBEsol, and then, with r²SCAN, the best at each charge that the defect held. A relaxation stops, often at its first step in the second functional, once it is predicted to gain under 4 meV more in the first or 8 meV in the second, and that gain is counted. One that runs out of steps may have up to 50 meV left. The size correction (after Kumagai and Oba) uses a static permittivity of 32 to 35 by axis, from our DFT code's perturbation theory with r²SCAN. That functional gives this crystal a direct gap of only 0.18 eV, so the permittivity is a rough one, from a coarse k-mesh that avoids the points of high symmetry. Of two sites it is on the one that is lowest at a charge of +1, by 0.05 eV in PBEsol. Its other charges were started only there, and on another site its levels may differ.", "VASP then ran HSE06 on three of the defect's structures and on the perfect cell, with the atoms held. Those are the states that were stable in r²SCAN or might become so, and the hybrid hasn't tested any other charge. The valence-band top is the perfect cell's highest level, moved by r²SCAN's step from its k-point to the true top, and the gap of 0.1 eV is HSE06's by our DFT code. Spin–orbit coupling is left out, and may narrow that gap by up to a few tenths of an eV.", "As the Fermi level rises through the gap, the defect's charge goes from 0 to −1. (0/−1) is shallow: no deeper state of its hole was found, and a hydrogen-like model with a calculated band mass of 0.3 free-electron masses binds it by under 0.01 eV. No positive state was found to be stable in the gap (though the crossing (+1/−1) lies only 0.13 eV inside the valence band).", "Counting from the valence-band top, the study from r²SCAN's energies, in the same gap, has (+1/−1) at 0.02 eV.", "At a charge of −1, it has 1 Sb at 2.00 Å and 1 Rh at 2.29 Å, where Sb had 3 Rh at 2.61 Å and 1 Sb at 2.87 Å (of which 2 Rh are now 3.33 Å away), and lies 0.7 Å off the site.", "With so narrow a gap in r²SCAN the bands are far from parabolic, so the band mass is rough, and so is a shallow level's depth. Only the nearest neighbours are listed, so longer bonds may be left out.", "The remaining notes are on the crystal's structure and ground state.", "In r²SCAN, a gap as narrow as this crystal's is often half the real one, or less."]}, "run_times": {"this_property": ["Our DFT code, r²SCAN single point, 2 runs (12 atoms): 11 s (32 k-points) and 26 s (144 k-points) on 4 vCPUs (AMD EPYC).", "Our DFT code, r²SCAN single point with band energies, 2 runs (12 atoms, 96 k-points): 9 s (bands at 56 k-points) and 18 s (bands at 155 k-points) on 16 vCPUs (AMD EPYC).", "Our DFT code, r²SCAN single point with band energies, 3 runs (12 atoms): from 13 s (72 k-points, bands at 4 k-points) to 20 s (96 k-points, bands at 20 k-points) on 4 vCPUs (AMD EPYC), summing to 51 s.", "Our DFT code, HSE06 single point with band energies, 3 runs (12 atoms, 64 k-points): from 4.1 min (bands at 5 k-points) to 5.5 min (bands at 7 k-points) on 16 vCPUs (AMD EPYC), summing to 14 min.", "Our DFT code, r²SCAN DFPT permittivity and Born charges with their ground state (12 atoms, 36 k-points): 4.1 min on 16 vCPUs (AMD EPYC).", "Our DFT code, r²SCAN DFPT Γ-point phonons with their ground state (12 atoms, 36 k-points): 15 min on 16 vCPUs (AMD EPYC).", "pydefect, finite-size charge corrections, 13 runs: 2 to 4 s each on 4 vCPUs, summing to 34 s.", "Its runs, timed or not, include those on the perfect crystal, and the semilocal search for the defect's structures."]}}